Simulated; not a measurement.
{"formula": "Cr6CoRh5", "space_group": "Immm", "property": "altermagnetism and spin splitting", "method": {"name": "r²SCAN", "program": "dft", "known_error": "Its classing of a given order agreed with a second analysis for all 137 antiferromagnets in our tests, so it is as sure as the calculated order and structure."}, "notes": ["The remaining notes are on the crystal's structure and ground state.", "r²SCAN puts the magnetic metals Cr, Fe and Co too low in energy beside many of their compounds, so one that has been made can seem unstable, most of all where that element is among its competing phases.", "r²SCAN can give a metal moments that are too large, or that the real one lacks, and can choose the wrong order.", "r²SCAN's large moments on Cr made several metals' volumes over 5% too large in our tests."], "structure": {"cell": {"a": 3.827, "b": 7.33, "c": 11.418}, "sites": [["Cr", "4g", 0, 0.2451, 0], ["Cr", "8l", 0, 0.2539, 0.3358], ["Co", "2b", 0, 0.5, 0.5], ["Rh", "2c", 0.5, 0.5, 0], ["Rh", "4i", 0, 0, 0.1636], ["Rh", "4j", 0.5, 0, 0.3323]], "relaxed_in": "r²SCAN", "starting_structure": "a calculated one from the Alexandria database"}, "values": {"is_altermagnet": false, "largest_spin_moment_within_a_sphere_μB": 2.86}, "ground_state": {"method": "r²SCAN", "program": "dft", "energy_above_hull_meV_per_atom": 55, "magnetic_order": "antiferromagnetic"}, "notes_on_the_results": {"notes": ["In the calculated order, spins are opposed in all of the Co–Cr2 pairs at 2.60 Å and in none of the Co–Cr1 pairs at 2.62 Å. An element's sites are numbered as they come in the structure. The real crystal's pattern can be another.", "It isn't an altermagnet, since a translation takes one spin's atoms to the other's, which makes the two spins' bands the same at every k-point. None of the orders that were searched is one."]}}